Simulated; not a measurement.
{"formula": "Cs2AgBiBr6", "space_group": "Fm-3m", "property": "the optical frequencies, with the atoms that move in each", "method": {"name": "lattice dynamics at Γ, starting from the crystal as relaxed in optB88-vdW", "program": "VASP 6.6.1", "run_in": "optB88-vdW", "as_run": ["VASP calculated the vibrations at Γ from displacements in optB88-vdW, for the relaxed crystal."], "in_general": "The harmonic frequencies at the zone centre of the primitive cell are calculated in the ground state's own method and magnetic order, for a metal or an insulator. They leave out the longitudinal shift, anharmonicity and the rest of the zone, so they can't show that a crystal is stable. Against 15 or more crystals' measurements, r²SCAN's and HSE06's highest frequency was typically 2 or 3% off, more if soft. Our DFT code gives the force constants, or VASP the forces on displaced atoms, from which our own scripts take them. The scripts impose the crystal's symmetry and the acoustic sum rule, and find the modes."}, "notes": ["VASP calculated the vibrations at Γ from displacements in optB88-vdW, for the relaxed crystal."], "caution": "Some of these results are doubtful; see the notes after them.", "structure": {"cell": {"a": 11.327}, "sites": [["Cs", "8c", 0.25, 0.25, 0.25], ["Ag", "4a", 0, 0, 0], ["Bi", "4b", 0.5, 0.5, 0.5], ["Br", "24e", 0.247, 0, 0]], "relaxed_in": "optB88-vdW", "starting_structure": "a calculated one from the Materials Project"}, "values": {"lowest_optical_vibration_at_Γ_in_cm⁻¹": -21, "highest_vibration_at_Γ_without_the_longitudinal_shift_in_cm⁻¹": 174}, "notes_on_the_results": {"notes": ["Optical vibrations at Γ in cm⁻¹, each with the element that has the largest share of its kinetic energy: 21i (×3, 100% Br), 36 (×3, 99% Cs), 36 (×3, 67% Cs), 41 (×3, 100% Br), 50 (×3, 68% Br), 67 (×3, 99% Br), 100 (×3, 59% Ag), 134 (×2, 100% Br), 144 (×3, 73% Br), 174 (100% Br). In a polar crystal these are the transverse frequencies.", "An imaginary frequency means that in optB88-vdW the crystal would distort along that vibration. Moving the atoms along the vibration at 21i cm⁻¹ would lower the space group to I4/m, R-3 or C2/m, or further, depending on how its components are combined.", "With an imaginary vibration, no element's frequency in step with its copies is given, nor the root mean square of all."], "on_the_method": {"caveats": ["An imaginary frequency means that in optB88-vdW the crystal would distort along that vibration."]}}, "run_times": {"this_calculation": ["VASP, optB88-vdW forces in one displaced cell for Γ phonons, 6 runs (10 atoms, 4×4×4 k-mesh): 2.1 to 4.0 min each on 16 vCPUs, summing to 16 min."]}}